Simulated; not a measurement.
{"defect": "a dangling bond on Si, backed by three O", "passivant": "Sb in place of the Si", "place": "3.6 Å into the amorphous SiO₂ from interface 2, strained Si₀.₇₅Ge₀.₂₅(001) under SiO₂", "stack": "SiO₂ on strained Si₀.₇₅Ge₀.₂₅(001)", "series": ["one dangling bond's passivants (at H113, a dangling bond on Si, backed by three O) in a stack of SiO₂ on strained Si₀.₇₅Ge₀.₂₅(001), by the passivant", "Sb in place of the Si on the dangling bonds in a stack of SiO₂ on strained Si₀.₇₅Ge₀.₂₅(001)", "Sb in place of the X (X is the site's own atom), at the dangling bond that H113 leaves in a stack of SiO₂ on Si(001) (model 3), and in stacks of the same bonding, by the channel's share of Ge"], "model": "The clean cell has 208 atoms and is 10.9 × 10.9 Å in the plane. It repeats 18 Å of Si₀.₇₅Ge₀.₂₅ and 12 Å of amorphous SiO₂, with no vacuum. In the plane the Si₀.₇₅Ge₀.₂₅ has r²SCAN's lattice constant of Si (a = 5.444 Å). The alloy is ordered, but its atoms that bond to the film's anions are all Si, and so are those that bear H. Its band edges are those of a 16-atom cell of another order, which in r²SCAN lay within 0.06 eV (about 10% of the gap) of the mean of six random 64-atom ones. The film is one small, fully bonded network of about 2.2 g/cm³, which stands in for the glass. The channel's atoms with one, two and three bonds to O number 2, 5 and 2 at interface 1, and 2, 5 and 0 at interface 2. The cell has the bonds of a model of SiO₂ on Si(001). That is one of 48 networks that were annealed by switching bonds under a model of springs, with six H atoms on chosen sorts of site. The learned potential PET-MAD relaxed the lowest, and r²SCAN chose among eight for a low energy, a clean gap, a small field in the channel and a usual density. The cell was aged until 47 anneals and pushes with PET-MAD proposed nothing that r²SCAN put 0.01 eV lower. r²SCAN then relaxed its atoms and its period. A real interface has many local structures, and this is only one. The disorder of so small a cell leaves a built-in field of about 0.5 V/nm in the film, in HSE06, which shifts its levels with depth. The alloy's order has two planes of pure Si and two of half Ge in turn, which a trend with depth will follow. The three planes beside interface 2 have no Ge.", "method": "Plane-wave PAW DFT in our DFT code, with waves that fade out about a cutoff of 510 eV and end at 561, the one k-point (¼, ¼, ¼) and 0.01 eV of Gaussian smearing. The meta-GGA r²SCAN and the screened hybrid HSE06 each relaxed all the atoms, at a fixed lattice. The learned potential PET-MAD, which knows no charge, relaxed 12 starts of the bare defect and 13 with the passivant, and proposed their forms. Rough neutral single points, and then the relaxed states' orbitals, suggested which charges could be stable with the Fermi level between about -1.6 and 2.5 eV on HSE06's scale below. No charge past ±4 was tried, nor past ±2 in a cell that differs from the clean one only by an O atom or an added H. r²SCAN relaxed the likeliest forms, and any that were built by rule, with the charge +1, 0 or −1 when bare and 0 or −2 with the passivant. HSE06 relaxed the lowest of them, and further starts. Each charge's lowest state was then solved again with a free spin and a search for lower electronic states. A charge counts only if it stays at the defect, and its periodic images are removed by this study's own solution of Komsa and Pasquarello's model for layered dielectrics. The single points are only of the charges that HSE06 holds. So small a cell can't show a shallow level. A layer's band edges are calculated apart, in the same functional on a k-mesh, and lined up by the potential at its inner atoms. They are the bulk material's, and lack a thin layer's confinement, though a monolayer's are those of the lone sheet. A crystal's have r²SCAN's shift from spin–orbit coupling, which nothing else has, and a glass's lie in the tails of its bands. No energy has vibrations or temperature.", "known_errors": "Against 10 measured activation energies of H₂'s reaction with dangling bonds and of the H's loss, with zero-point terms, HSE06 was 0.35 eV off on average (16% of their size). That missed our marks, but beat predicting no change between like cases. The others' mean misses were: HISS 0.36 eV (17%), r²SCAN 0.39 eV (18%). At the Si and Ge of a channel, its barriers counted from H₂ in the gas were on average 0.33 eV too low (21%), and its energies to free an H atom 0.48 eV too high (18%). Some of the measured barriers count from H₂ dissolved in the oxide, which could move that first error by 0.1 eV (6%) either way. Those are all in Si, SiGe, SiC or SiO₂, and no other material's, passivant's or step's energy was checked. r²SCAN's anharmonic X–H stretches were on average 2.6% from 12 measured ones, some of them on free surfaces. That failed our check, as it did no better between like cases than predicting no change. Against 10 measured levels of dangling bonds at Si and SiC under SiO₂, HSE06 was 0.58 eV off on average (28% of the gap). That failed our check, as it did no better between like cases than predicting no change. On Si its +1/0 levels were on average 0.31 eV too low (28%), and its 0/−1 levels 0.13 eV too high (12%). On SiC those of a C adatom over a second-layer C, which may not be the measured centre, were 2.01 eV too high (62%). Against 46 measured levels of main-group defects in bulk crystals, placed in the middle of such stacks' channels, HSE06 gave a value for 43, and was 0.13 eV off on average (7% of the gap). That missed our marks, but beat predicting no change between like cases. Against 24 measured levels of transition metals placed likewise, HSE06 was 0.18 eV off on average (13% of the gap). That passed our check. Against 9 measured levels in insulators, which are less surely assigned, HSE06 gave a value for 7, and was 0.54 eV off on average (8% of the insulator's calculated gap), mostly too low. That missed our marks, but beat predicting no change between like cases. Against 36 measured valence offsets at insulators, HSE06 was 0.73 eV off on average (36% of their size), mostly too low. That missed our marks, but beat predicting no change between like cases. HSE06's isotropic hyperfine couplings were a median of 22% from 9 measured ones. That missed our marks, but beat predicting no change between like cases. A 4×4 k-mesh moved r²SCAN's formation energies of seven defects by up to 0.03 eV (about 1%) in a stack on Si that is 12 Å wide, and a Si vacancy's by 0.18 eV (about 5%) in one of 11 Å. The search for forms had one round unless the method says two, and it can miss a lower one, above all in a glass. After one round, a harder search put some charge over 0.1 eV lower in r²SCAN in 18 of 70 random defects, by 0.55 eV on average (19% of those formation energies) and up to 1.3. After two, a third round did so in 8 of 50 others, by 0.47 eV on average (23% of those formation energies) and up to 1.0. A state with fewer than two unpaired electrons had our DFT code's light search for lower electronic states, and its standard one lowered none of 180 such states. In 139 defects, VASP's r²SCAN levels on the same structures differed by 0.02 eV on average (0.8% of the first layer's HSE06 gap). In 73 cases drawn at random, a wider search from another seed found a passivated form over 0.1 eV lower in r²SCAN for 21, by up to 3.44 eV (74% of its binding energy). In 69 cases, VASP's r²SCAN binding energy on the same structures differed by 0.03 eV on average (0.5%).", "notes": ["Bare: In r²SCAN the search found a lower electronic state for charge −1, whose energy is given without a relaxation of its own.", "Bare: In charge 0 the atoms ended in different forms in HSE06 and r²SCAN, so part of their difference is one of structure.", "Bare: The defect may have further levels in its own layer's wider gap, since a charge whose orbital lies in the bands of Si₀.₇₅Ge₀.₂₅ can't be kept on it here.", "Bare: At a level outside the gap of Si₀.₇₅Ge₀.₂₅, one of the two charges would in time give its carrier to those bands. It stays at the defect here, since this thin cell's gap is wider or its own atoms hold it.", "With the passivant: Other charges were tried only in r²SCAN, which gave none that HSE06 took up. This cell can't show a shallow level.", "With the passivant: The defect may have further levels in its own layer's wider gap, since a charge whose orbital lies in the bands of Si₀.₇₅Ge₀.₂₅ can't be kept on it here."], "conventions": "Edges, levels and orbitals count from each functional's own valence edge of Si₀.₇₅Ge₀.₂₅, where that layer comes nearest to the bare defect. A built-in field makes that edge vary with depth, which moves any energy that changes the charge. A binding energy is what it takes to remove the passivant, and a reaction energy is negative where passivation gives energy off. A solid element has its r²SCAN structure, a dense k-mesh, and no spin unless it's Cr, Mn, Fe, Co or Ni. An energy at an edge or at mid-gap has the Fermi level there in Si₀.₇₅Ge₀.₂₅, and each defect in its lowest held charge. Atoms keep their numbers in the clean stack, added ones follow those, and z runs across the layers. Each near atom is at its periodic image nearest the defect, so a bond may cross the cell's edge. An IAO charge is an atom's charge in our DFT code's intrinsic atomic orbitals.", "band_edges_eV": {"HSE06": {"Si₀.₇₅Ge₀.₂₅": {"valence": 0.0, "conduction": 0.91}, "amorphous SiO₂": {"valence": -4.18, "conduction": 3.29}}, "HISS": {"Si₀.₇₅Ge₀.₂₅": {"valence": 0.0, "conduction": 1.17}, "amorphous SiO₂": {"valence": -4.69, "conduction": 3.85}}, "TASK": {"Si₀.₇₅Ge₀.₂₅": {"valence": 0.0, "conduction": 0.84}, "amorphous SiO₂": {"valence": -3.93, "conduction": 4.56}}, "r²SCAN": {"Si₀.₇₅Ge₀.₂₅": {"valence": 0.0, "conduction": 0.57}, "amorphous SiO₂": {"valence": -3.56, "conduction": 2.8}}, "G₀W₀ from HSE06, in the bulk crystal, on HSE06's scale, with no like correction to the defect's levels": {"known_error": "G₀W₀'s edges aren't shown to be better than the hybrids'. It has no vertex terms or vibrations, its gap of Si is 1.41 eV, or 26% over the 1.12 measured at room temperature, and a start from r²SCAN made seven crystals' gaps 6 to 15% narrower.", "Si₀.₇₅Ge₀.₂₅": {"valence": -0.55, "conduction": 0.63}}}, "reaction_energy_at_mid-gap_eV": {"exchanging atoms with rhombohedral Sb and Si": {"HSE06": 1.47, "HISS": 1.64, "r²SCAN": 1.5}}, "effect on the gap of Si₀.₇₅Ge₀.₂₅": {"bare, it is neutral across the gap; with the passivant, it is neutral across the gap": ["HSE06", "r²SCAN"], "bare, it has a deep level in the gap; with the passivant, it is neutral across the gap": ["HISS"]}, "lowest_held_charges_as_the_Fermi_level_rises_through_that_gap": {"bare": {"HSE06": ["0"], "HISS": ["+1", "0"], "TASK": ["0"], "r²SCAN": ["0"]}, "passivated": {"HSE06": ["0"], "HISS": ["0"], "r²SCAN": ["0"]}}, "charge_transition_levels_eV": {"bare": {"+1/0": {"HSE06": -0.17, "HISS": 0.01, "TASK": -0.55, "r²SCAN": -0.5}}, "passivated": "No deep level was found."}, "agreement_of_the_functionals": {"all_give_the_reaction_with_the_elements_one_sign": true, "all_give_one_effect_on_the_gap": false}, "bare_at_mid-gap_in_HSE06": [{"charge": "0", "net_spin_moment_mu_B": 1, "atoms": [{"atom": "Si112", "bonds_angstrom": {"O195": 1.62, "O199": 1.626, "O151": 1.645}, "bond_angles_degrees": [105.6, 109.5, 112.3], "iao_charge": 1.4, "iao_charge_in_the_clean_stack": 1.59}], "largest_move_of_a_host_atom_angstrom": {"within 5 Å": 0.03, "beyond": 0.02}, "hirshfeld_spins": {"Si112": 0.7}, "hyperfine_couplings_MHz": [{"atom": "Si112", "isotope": "Si-29", "isotropic": -1169.2, "principal_values": [-1281.8, -1113.0, -1112.7]}, {"atom": "O199", "isotope": "O-17", "isotropic": -85.6, "principal_values": [-107.8, -75.2, -73.7]}, {"atom": "O195", "isotope": "O-17", "isotropic": -77.5, "principal_values": [-96.7, -68.5, -67.4]}, {"atom": "O151", "isotope": "O-17", "isotropic": -61.4, "principal_values": [-86.2, -49.5, -48.4]}], "localised_orbitals": [{"eV": -1.12, "spin": "up", "filling": 1.0, "share_on_the_near_atoms": 0.53, "largest_shares": {"Si112": 0.35, "O151": 0.06}}, {"eV": -1.08, "spin": "up", "filling": 1.0, "share_on_the_near_atoms": 0.4, "largest_shares": {"Si112": 0.26, "O151": 0.04, "O199": 0.04}}], "included_correction_for_periodic_images_eV": 0.0}], "passivated_in_HSE06": [{"charge": "0", "net_spin_moment_mu_B": 0, "atoms": [{"atom": "Sb209", "bonds_angstrom": {"O195": 1.928, "O199": 1.932, "O151": 1.96}, "bond_angles_degrees": [89.7, 93.9, 96.6], "iao_charge": 1.58}], "new_bonds_angstrom": {"O151–Sb209": 1.96, "O195–Sb209": 1.93, "O199–Sb209": 1.93}, "largest_move_of_a_host_atom_angstrom": {"within 5 Å": 0.17, "beyond": 0.08}, "included_correction_for_periodic_images_eV": 0.0, "near_atoms_angstrom": {"Sb209": [0.0, 0.0, 0.0], "O195": [-1.03, -1.29, -1.0], "O199": [-1.34, 0.2, 1.38], "O151": [0.98, -1.46, 0.86], "Si130": [2.24, -2.21, 0.19], "O143": [3.12, -1.03, -0.53], "Si121": [-1.72, -1.8, -2.34], "Si129": [-2.31, 0.99, 2.39], "O164": [1.74, -3.29, -0.9], "O145": [-1.56, -0.69, -3.5], "O178": [0.8, 3.67, 1.09], "O162": [-1.58, 3.69, -0.04], "O189": [-2.99, 2.29, 1.68], "O161": [2.76, 0.35, 3.11], "O202": [3.01, 2.47, 1.54], "O154": [-1.52, 1.45, 3.72], "O205": [1.0, -1.47, 3.97]}}], "charges_tried_and_not_held_with_the_passivant": {"r²SCAN": {"−2": "an electron lay in the stack's own empty states, wholly or in part"}}, "run_times": ["r²SCAN relaxation in our DFT code, 8 runs (207 to 208 atoms): 37 to 282 s each on 16 vCPUs (AMD EPYC).", "search of the defect's forms with the learned potential PET-MAD, 2 runs (207 atoms): 176 to 266 s each on 16 vCPUs (AMD EPYC, Intel Xeon).", "r²SCAN single point with a search for lower states in our DFT code, 4 runs (207 to 208 atoms): 97 to 563 s each on 16 vCPUs (AMD EPYC).", "r²SCAN rough single points on the proposed forms in our DFT code, 4 runs (207 atoms): 17 to 107 s each on 16 vCPUs (AMD EPYC, Intel Xeon).", "HSE06 relaxation in our DFT code, 4 runs (207 to 208 atoms): 168 to 451 s each on 16 vCPUs (AMD EPYC).", "HSE06 single point with a search for lower states in our DFT code, 2 runs (207 to 208 atoms): 30 to 34 s each on one H100.", "HSE06 relaxation in our DFT code (207 atoms): 29 s on one H200.", "HSE06 single point with a search for lower states in our DFT code, 3 runs (207 atoms): 29 to 36 s each on one H200.", "HISS single point with a search for lower states in our DFT code, 4 runs (207 to 208 atoms): 42 to 62 s each on one H200.", "TASK single point with a search for lower states in our DFT code, 4 runs (207 to 208 atoms): 91 to 146 s each on 16 vCPUs (AMD EPYC).", "r²SCAN relaxation in our DFT code, 4 runs (207 atoms): 11 to 17 s each on one H100.", "r²SCAN single point with a search for lower states in our DFT code (207 atoms): 13 s on one H100.", "HSE06 relaxation in our DFT code (207 atoms): 23 s on one H100.", "HISS single point with a search for lower states in our DFT code (207 atoms): 50 s on one H100."]}